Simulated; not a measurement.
{"formula": "NaCuSbTe3", "space_group": "P2_1/m", "property": "plasma frequency and Fermi velocity", "method": {"name": "r²SCAN+rVV10", "program": "The DFT code and BoltzTraP2 26.3.1", "known_error": "In our tests on 28 metals, its plasma frequencies missed the measured ones by 13% in the median and were mostly too high, most of all in the magnets Fe and FeSn, at 1.7 and 2.6 times the measured."}, "notes": ["BoltzTraP2 interpolated the bands from 3393 irreducible k-points. The sums over the Fermi surface are at 300 K, without spin–orbit coupling. The plasma frequency is Drude's, unscreened. All electrons are taken to have one mean free path λ, which isn't calculated. Correlations that make electrons heavier are left out."], "values": {"plasma_frequency_eV": 1.67, "rms_fermi_velocity_1e5_m_per_s": 2.79, "resistivity_times_mean_free_path_1e-16_ohm_m2": 54.6, "lowest_plasma_frequency_eV": 1.04, "highest_plasma_frequency_eV": 2.29, "resistivity_times_mean_free_path_along_best_axis_1e-16_ohm_m2": 29.4, "resistivity_times_mean_free_path_along_worst_axis_1e-16_ohm_m2": 137}, "structure": {"cell": {"a": 9.206, "b": 4.14, "c": 9.36, "beta": 104.37}, "sites": [["Na", "2e", 0.2337, 0.25, 0.18], ["Cu", "2e", 0.5669, 0.25, 0.0658], ["Sb", "2e", 0.1414, 0.25, 0.6631], ["Te", "2e", 0.4797, 0.25, 0.7806], ["Te", "2e", 0.8059, 0.25, 0.555], ["Te", "2e", 0.868, 0.25, 0.1089]], "relaxed_in": "r²SCAN+rVV10", "starting_structure": "a calculated one from the Alexandria database"}, "ground_state": {"method": "r²SCAN+rVV10", "program": "dft", "energy_above_hull_meV_per_atom": 46, "magnetic_order": "none"}, "notes_on_the_results": {"notes": ["The plasma frequency is 2.29 eV along b, 1.43 along [101] and 1.04 at 2° from [10−1], with a root mean square of 1.67. On their own k-mesh, these sums have 0.39 states per eV and atom at the Fermi level.", "The resistivity times λ is 29.4 × 10⁻¹⁶ Ω m² along b, 73.7 at 12° from [101] and 137 at 13° from [10−1], with a harmonic mean of 54.6."]}, "run_times": {"this_property": ["r²SCAN+rVV10 single point with band energies, 11 runs (12 atoms, 144 k-points): from 20 s (bands at 70 k-points) to 2.0 min (bands at 1,131 k-points) on 16 vCPUs, summing to 8.9 min.", "BoltzTraP2, band interpolation and Boltzmann transport, 4 runs (12 atoms, 6 bands): from 2 s (70 irreducible k-points) to 8 s (1,242 irreducible k-points) on 4 vCPUs (AMD EPYC), summing to 15 s.", "BoltzTraP2, band interpolation and Boltzmann transport (12 atoms, 6 bands, 3,393 irreducible k-points): 25 s on 32 vCPUs (Intel Xeon).", "Together these used 2.6 vCPU-hours."]}}